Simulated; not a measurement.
{"formula": "Sr4SnSi3", "space_group": "Pmm2", "property": "orbital make-up of the electronic states", "method": {"name": "r²SCAN, with Löwdin's projections of the states", "program": "our DFT code", "known_error": "In our tests on 61 crystals, our DFT code and VASP agreed within 0.05 eV on a centre and 1 point on a share nine times in ten, but another choice of orbitals often changes a share by 10 to 60% of itself, and typically moves a centre by 0.1 eV, or by 0.3 for an early metal's d and 0.7 for a metal's p."}, "notes": ["Our DFT code projects the states on free atoms' orbitals, made orthogonal by Löwdin's method, and our own script averages over energy, so counts and shares are approximate.", "A shell's centre is the mean energy of the middle 80% of its filled states, over all its element's atoms, and its marks are the means around their 10% and 90% points. Its count includes its share of the bonds, so a formally empty shell has one too.", "Energies are from the Fermi level, and states are counted down to −17 eV. A shell may have gaps between its marks, so its centre is a mean and needn't be a level. Weight in a distant band can pull a mark far out, and the centre too.", "Densities of states are of both spins, and are converged to about 5%, except beside narrow peaks and in dips. Those at the Fermi level are averaged over about 0.1 eV, so beside a steep edge they take in its tail.", "The rest of the states lies in shells that aren't named, such as most elements' outer s, or in no orbital, as between the atoms. Most metals' empty p shells aren't projected on, so their neighbours' counts and shares take in part of that weight.", "The empty d shell of Sr is projected on for the shares, and not for the counts.", "The d shell of Sr is wide enough to take in part of the neighbours' states, so its weight at the Fermi level can be too high.", "These states are calculated without spin–orbit coupling, which would split Sn 5p."], "structure": {"cell": {"a": 4.186, "b": 4.894, "c": 11.532}, "sites": [["Sr", "1a", 0, 0, 0], ["Sr", "1b", 0, 0.5, 0.4841], ["Sr", "1c", 0.5, 0, 0.2649], ["Sr", "1d", 0.5, 0.5, 0.7728], ["Sn", "1a", 0, 0, 0.6982], ["Si", "1b", 0, 0.5, 0.1927], ["Si", "1c", 0.5, 0, 0.5506], ["Si", "1d", 0.5, 0.5, 0.0683]], "relaxed_in": "r²SCAN", "starting_structure": "a calculated one, made by putting other elements into a structure from the Materials Project or the Crystallography Open Database and relaxing it with the learned potential PET-OMat"}, "values": {"filled_shells": {"Sn 5s": {"electrons_per_atom": 1.5, "centre_eV": -7.64, "lower_mark_eV": -9.6, "upper_mark_eV": -4.5}, "Sn 5p": {"electrons_per_atom": 3.6, "centre_eV": -2.4, "lower_mark_eV": -5.6, "upper_mark_eV": -0.9}, "Si 3p": {"electrons_per_atom": 3.6, "centre_eV": -2.41, "lower_mark_eV": -5.5, "upper_mark_eV": -1.0}}, "states_at_the_fermi_level_per_eV_per_atom": 0.32, "mean_states_per_eV_per_atom_in_ranges_from_the_fermi_level": {"−1.5 to 0 eV": 0.37, "−0.3 to 0 eV": 0.25, "0 to 0.3 eV": 0.39, "0 to 1.5 eV": 0.58}, "shares_at_the_fermi_level_percent": {"Sr 4d": 59, "Si 3p": 18, "Sn 5p": 8, "Sn 5s": 1, "the rest": 13}, "states_at_the_fermi_level_per_eV_per_atom_of_its_element": {"Sr 4d": 0.38, "Sn 5s": 0.033, "Sn 5p": 0.2, "Si 3p": 0.16}}, "ground_state": {"method": "r²SCAN", "program": "our DFT code", "energy_above_hull_meV_per_atom": 32, "magnetic_order": "none"}, "notes_on_the_results": {"notes": ["Within 1.5 eV of the Fermi level the density of states, per eV and atom and averaged over about 0.1 eV, is highest (0.77) at +0.45 eV. Within 1.5 eV of the Fermi level it is lowest (0.19) at −0.35 eV."]}, "run_times": {"this_property": ["Our DFT code, r²SCAN single point with density of states, 2 runs (8 atoms, 189 k-points, 1,344-point k-mesh for the density of states): 31 to 37 s each on 16 vCPUs (AMD EPYC).", "Of these, the runs added for the analysis of the shells (methods run: r²SCAN) used 8.3 vCPU-minutes.", "Of these, the runs added for the analysis of the Fermi level (methods run: r²SCAN) used 9.9 vCPU-minutes.", "A calculation may also rest on runs that weren't added for it."]}}